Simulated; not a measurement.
{"formula": "BaLaSb2S6", "space_group": "P2_1/c", "property": "refractive index and optical absorption", "method": {"name": "r²SCAN+rVV10 by independent particles, moved to HSE06's gap, without excitons, local fields, phonons or spin–orbit coupling", "program": "dft", "known_error": "In our tests on 54 crystals with direct gaps over 1.2 eV, it missed the refractive index measured below the gap by 3% on average, while Abbe numbers were about a quarter too high, and absorption near the edge was often only half the measured."}, "notes": ["The onsets share the error of HSE06's gap. In our tests on 150 semiconductors to which it gave 1 to 4 eV, HSE06 missed the measured gap by 0.3 eV on average, and was up to about 1 eV too narrow in ionic ones.", "Coordinates of k are in the reciprocal axes of the conventional cell.", "The remaining notes are on the crystal's structure and ground state.", "The gap in r²SCAN+rVV10 is typically 20 to 30% too narrow, by our tests."], "values": {"refractive_index_at_long_wavelengths": 2.77, "electronic_permittivity": 7.65, "refractive_index_at_589_nm": 3.08, "refractive_index_at_589_nm_by_polarisation": {"along b": 2.91, "at 35° from c": 3.07, "at 38° from a": 3.24}, "birefringence_at_long_wavelengths": 0.208, "birefringence_at_589_nm": 0.327, "abbe_number": null, "onset_of_direct_absorption_at_1_per_μm_eV": 2.38, "onset_above_band_gap_eV": 0.63, "onset_of_direct_absorption_at_10_per_μm_eV": 2.95, "direct_absorption_at_589_nm_per_μm": 0, "efficiency_of_an_ideal_solar_cell_0.5_μm_thick_by_direct_absorption_percent": 10.1}, "structure": {"cell": {"a": 4.294, "b": 14.904, "c": 16.007, "beta": 92.5}, "sites": [["Ba", "4e", 0.2621, 0.2045, 0.1731], ["La", "4e", 0.3053, 0.1236, 0.904], ["Sb", "4e", 0.2831, 0.53, 0.8084], ["Sb", "4e", 0.3088, 0.6382, 0.0292], ["S", "4e", 0.153, 0.0121, 0.0527], ["S", "4e", 0.2144, 0.6692, 0.7246], ["S", "4e", 0.2305, 0.7067, 0.4792], ["S", "4e", 0.2615, 0.1808, 0.3721], ["S", "4e", 0.315, 0.099, 0.5883], ["S", "4e", 0.336, 0.5313, 0.2881]], "relaxed_in": "r²SCAN+rVV10", "starting_structure": "a guess, made by putting other elements into another crystal's structure, and relaxing or resizing it with learned potentials"}, "ground_state": {"method": "r²SCAN+rVV10", "program": "dft", "energy_above_hull_meV_per_atom": 0, "magnetic_order": "none"}, "notes_on_the_results": {"notes": ["Every transition is moved up by 0.46 eV, which makes the least direct gap 2.29 eV, as in HSE06. The band gap in HSE06 is 1.75 eV, and without phonons nothing is absorbed between the two.", "The transition across r²SCAN+rVV10's least direct gap, at a point near k = (0, 0.33, 0), is weak: its Kane energy 2|p|²/m is 0.02 eV, as a mean over polarisations. That is summed over the 2 transitions within about 0.03 eV of the lowest. The first transition at that point whose mean Kane energy is 1 eV or more lies 1.11 eV higher.", "Some polarisation reaches 1 per μm at 2.36 eV, and at 2.57 eV all of them do, a spread of 0.21 eV. The first polarisation lies along b and the last along a, 90° apart.", "Up to 9 eV, the mean ε₂, smoothed by 0.1 eV, has peaks of 9.7 at 3.7 eV and 9.8 at 4.9 eV.", "The mean index rises by 0.3469 from 656 to 486 nm, for an Abbe number of 6.0, which doesn't count, since the crystal absorbs at or near those wavelengths.", "Sunlight (AM1.5G) offers 21.1 mA/cm² above the band gap of 1.75 eV, of which a film 500 nm thick on a mirror, with no reflection at its front, absorbs 7.7 by direct transitions. With only the radiative loss of a perfect absorber with that gap, a film's efficiency would be 10.1%. With so indirect a gap a real film also absorbs with a phonon's help, as silicon does, and could be far more efficient.", "Local fields, which are strong in a molecule or a molecular ion, would lower the index most along its bonds, and can halve the birefringence. If p, d or f levels of Sb form a band edge, spin–orbit coupling mixes them, which can brighten a weak or forbidden transition, though not one that parity forbids, and can shrink the spread between polarisations. r²SCAN+rVV10 misplaces the f levels of La, so the transitions from or to them are unreliable."]}, "run_times": {"this_property": ["HSE06 single point with band energies (40 atoms, 6 k-points, bands at 9 k-points): 51 s on 32 vCPUs (AMD EPYC).", "r²SCAN+rVV10 single point with independent-particle optics (40 atoms, 16 k-points, 4-point k-mesh for the optics, 426 bands, k·p interpolation between the k-points): 82 s on 16 vCPUs (AMD EPYC).", "r²SCAN+rVV10 single point with independent-particle optics (40 atoms, 16 k-points, 1 k-point for the optics, 138 empty bands): 55 s on 16 vCPUs (AMD EPYC).", "Together these used 64 vCPU-minutes."]}}